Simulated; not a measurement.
{"formula": "SrZn2(AsO4)2", "space_group": "P2_1/c", "property": "point defect", "of": {"defect": "Sr on Zn's site", "site": ["Zn", "4e", 0.4276, 0.0735, 0.7217]}, "method": {"name": "r²SCAN supercell at one k-point, searched from several starting structures in PBEsol, relaxed in VASP, given its energies by single points in our DFT code, corrected for its size, and set against HSE06's band edges", "program": "VASP 6.6.1 for the supercells' structures, with our DFT code for their energies, our DFT code for the band edges and the permittivity, and pydefect 0.10.1 for the correction", "known_error": "This sort of defect wasn't checked systematically, but donors' levels deeper than 0.1 eV were 0.4 eV from measured ones on average, and anion vacancies' 0.6 eV, and localised holes were up to 0.8 eV too deep; formation energies were 0.5 eV off for Schottky and Frenkel pairs, nearly all in halides, and a like calculation of neutral oxygen vacancies was 0.8 eV off. All those tests but the oxygen vacancies' had VASP's energies for the supercells, and not our DFT code's. The cells weren't relaxed again in our DFT code, which would usually change the energies only slightly. A capture's relaxation and emission peak are more sensitive to that."}, "notes": ["An electron that might trap itself beside it wasn't sought. Only the nearest neighbours are listed, so longer bonds may be left out. HSE06 often makes so wide a gap too narrow, by a few tenths of an eV or, in the widest, by over 2 eV, so levels may lie further from one edge or both than is given, and one just inside the true gap may be missed. The edges' error also passes into the formation energies of charged states, and of those with a shallow or localised carrier.", "The remaining notes are on the crystal's structure and ground state.", "The gap in r²SCAN is typically 20 to 30% too narrow, by our tests."], "caution": "Some of these results are doubtful; see the notes after them.", "structure": {"cell": {"a": 8.597, "b": 9.753, "c": 9.278, "beta": 92.06}, "sites": [["Sr", "4e", 0.2487, 0.0834, 0.1149], ["Zn", "4e", 0.0769, 0.6851, 0.0485], ["Zn", "4e", 0.4276, 0.0735, 0.7217], ["As", "4e", 0.0595, 0.0827, 0.7512], ["As", "4e", 0.4503, 0.7033, 0.062], ["O", "4e", 0.0195, 0.0647, 0.312], ["O", "4e", 0.0607, 0.6255, 0.6151], ["O", "4e", 0.0693, 0.2002, 0.6189], ["O", "4e", 0.2382, 0.0664, 0.8324], ["O", "4e", 0.2832, 0.6322, 0.0002], ["O", "4e", 0.4164, 0.2056, 0.5677], ["O", "4e", 0.4283, 0.6331, 0.6186], ["O", "4e", 0.4746, 0.1037, 0.3025]], "relaxed_in": "r²SCAN", "starting_structure": "a measured one from the Crystallography Open Database"}, "values": {"host_band_gap_eV": 5.08, "stable_charges": [1, 0], "further_charges_may_be_stable": true, "transition_levels": [{"charges": "+1/0", "above_valence_band_eV": 1.14, "below_conduction_band_eV": 3.94, "kind": "hole localised at the defect"}], "formation_energy_with_fermi_level_at_valence_band_top_eV": {"+2": null, "+1": 0.04, "0": 1.18}, "formation_energy_with_fermi_level_in_mid_gap_eV": 1.18, "growth_for_these_energies": {"favours_the_defect": "most", "chemical_potentials_from_elements_at_0_K_eV": {"Sr": -6.31, "Zn": -2.17}, "in_equilibrium_with": ["solid Sr₃(AsO₄)₂ from the Materials Project"]}, "opposite_growth": {"chemical_potentials_from_elements_at_0_K_eV": {"Sr": -6.76, "Zn": -2.17}, "in_equilibrium_with": ["solid Zn₃(AsO₄)₂ from the Materials Project"], "adds_to_formation_energy_eV": 0.45}, "unpaired_electrons": {"+1": 1, "0": 0}, "capture_of_a_carrier": {"charge_before": 1, "captures": "electron", "zero_phonon_line_eV": 3.94, "relaxation_energy_eV": 1.35, "mean_phonon_energy_meV": 56, "huang_rhys_factor": 24.0, "classical_barrier_to_nonradiative_capture_eV": 1.23, "emission_peak_if_radiative_eV": 2.58, "emission_width_at_300_K_eV": 0.73}}, "ground_state": {"method": "r²SCAN", "program": "our DFT code", "energy_above_hull_meV_per_atom": 0, "magnetic_order": "none"}, "notes_on_the_results": {"notes": ["Charges from +4 to −2 were calculated, in a supercell of 104 atoms whose images lie 12.4 Å apart. There, at one mean-value k-point, away from Γ, VASP relaxed 22 defect structures with PBEsol, and then, with r²SCAN, the best at each charge that the defect held. A relaxation stops, often at its first step in the second functional, once it is predicted to gain under 4 meV more in the first or 8 meV in the second, and that gain is counted. One that runs out of steps may have up to 50 meV left. The size correction (after Kumagai and Oba) uses a static permittivity of 7.1 to 7.6 by axis. Of two sites it is on the one that is lowest at a charge of 0, by 0.26 eV in PBEsol. Its other charges were started only there, and on another site its levels may differ.", "Aligned by the mean electrostatic potential, HSE06's valence-band top lies 0.89 eV below r²SCAN's, and its conduction-band bottom 0.43 eV above r²SCAN's, whose gap is 3.75 eV with the supercell's settings. Unless it is said below, a deep level stays put while those edges move, so its depth changes by that edge's shift.", "The formation energies and levels are from single points in our DFT code with r²SCAN, at the same k-point, on the structures that VASP relaxed: the perfect cell's and the defect's at charges of +4, +3, +2, +1 and 0, and also as the trapped hole distorts it. The elements' energies are our DFT code's too, as the chemical potentials are. The structures, the spins, the orbitals that decide which states count and the relaxation that follows a capture are VASP's. So are r²SCAN's own gap and band edges above, and the energy by which the perfect crystal traps a carrier, which therefore compares only roughly with the energies here.", "At the level (+1/0) the hole is localised on a single O (one with 1 As and 2 Sr neighbours). Its energy is taken from the orbital that it empties, in the distorted cell with that orbital filled, since r²SCAN would spread it out, and moves with the valence-band top from r²SCAN to HSE06.", "At a charge of 0, it has 5 O at 2.38 to 2.63 Å, where Zn had 4 O at 1.92 to 1.98 Å, and lies 0.4 Å off the site, and 2 O atoms have moved 0.6 to 0.8 Å away from the defect's site. At a charge of +1 the defect has the localised hole. 67% of its orbital is on one O, with 24% in all on two more O nearby. The first O's bond to As, of 1.68 Å, lengthens by 0.07 Å, and its 2 bonds to Sr, of 2.44 to 2.48 Å, lengthen by 0.18 Å. Farther out, two O at 2.78 to 5.40 Å move most, by 0.29 to 0.32 Å inwards.", "At a charge of +2 it or the atoms near it can rearrange, but the best such structure that was found didn't come out stable: it has 7 O at 2.39 to 2.77 Å, where Zn had 4 O at 1.92 to 1.98 Å, and lies 0.6 Å off the site, and 3 O atoms have moved 0.8 to 1.1 Å off their sites, and two O have formed a bond of 1.50 Å.", "At a charge of +1 the defect can capture an electron from the conduction-band bottom, which frees 3.94 eV. The atoms then move, by 4.4 amu^½ Å in mass-weighted distance, and give 1.35 eV to phonons, so the emission peaks at 2.58 eV. Of that relaxation, 0.35 eV is the correction for the cell's size, mostly for the ions' polarisation beyond it. The motion and its forces are only those within the cell. By the forces that set off that motion, the phonons' mean energy is 56 meV, and so the Huang–Rhys factor is 24. That makes the band 0.65 eV wide at half its height in the cold, and 0.73 eV at 300 K. The two states' parabolas cross 1.2 eV up, which is the classical barrier to capture without light. Any error in HSE06's gap passes into these energies. Stiff modes rule the phonons' mean energy, so the Huang–Rhys factor is a lower bound. The electron is taken from its band's edge, though by this method it first traps itself in this crystal, by 0.45 eV, which would lower the zero-phonon line by as much. In our tests in GaN, this method's emission peaks were 0.15 to 0.9 eV too low.", "A state at a charge of +3 isn't counted, since this method can't put a further, loosely held hole on the same footing as the trapped first one.", "By this method a hole also traps itself in the perfect crystal, by 0.87 eV, so no more than the rest of its depth binds it to the defect.", "O₂ is taken as no richer than at 1000 K and 1 bar, and all else is at 0 K. The supercell's shape and volume were held, and the strain around this Sr reaches its images, so the formation energies may be too high or too low.", "With two or more holes, this defect may have a lower structure than the search found, since the atoms around it can then bond or move in more ways than were tried. So the values that this is likeliest to change aren't given, and the others are for the structures that were found."]}, "run_times": {"this_property": ["Our DFT code, r²SCAN single point (52 atoms, 16 k-points): 14 s on 16 vCPUs (AMD EPYC).", "Our DFT code, r²SCAN single point, 7 runs (104 atoms, 1 k-point): from 40 s to 3.6 min (spin-polarised, charged cell) on 4 vCPUs (Intel Xeon), summing to 14 min.", "Our DFT code, HSE06 single point (52 atoms, 8 k-points): 3.6 min on 32 vCPUs (AMD EPYC).", "Our DFT code, r²SCAN single point with band energies (52 atoms, 36 k-points, bands at 4 k-points): 24 s on 16 vCPUs (AMD EPYC).", "Our DFT code, r²SCAN single point with band energies (52 atoms, 36 k-points, bands at 12 k-points): 66 s on 4 vCPUs (Intel Xeon).", "Our DFT code, r²SCAN DFPT Γ-point phonons, permittivity and Born charges with their ground state (52 atoms, 16 k-points, further k-points of its own for the field's response): 5.8 min on 16 vCPUs (AMD EPYC).", "pydefect, finite-size charge corrections, 30 runs: 2 to 4 s each on 4 vCPUs, summing to 70 s.", "Its runs, timed or not, include those on the perfect crystal, and any on an element, but not those behind its hull of competing phases."]}}